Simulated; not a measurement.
{"property": "core-level binding energies and their shifts (XPS)", "surface": "bare RuAl(110)", "species": "ZrCl4 (zirconium tetrachloride), adsorbed whole. Its Zr is bonded to 1 Ru of the surface; 4 of its Cl are each bonded to 1 Ru of the surface.", "structure_from": "r²SCAN+rVV10 in our DFT code relaxed it, after a search with a learned potential. It's the lowest structure found in which the adsorbate stays whole, and its reactions, which may lead lower, weren't searched for. In that functional it lies at -2.91 eV from the clean slab and the free adsorbate.", "series": ["Core levels after adsorption of compounds of Zr on bare RuAl(110), changing the ligands", "Core levels after adsorption of the compounds MCl4 on bare RuAl(110), changing the central atom M", "Core levels after adsorption of ZrCl4 on bare silicides and aluminides, changing the compound"], "slab": "The slab was cut from the bulk crystal, with 4 atomic layers. The lowest 2 are held at the bulk's places. Here its cell has 32 Ru, 32 Al, Zr and 4 Cl in all, on 1.00 nm², which makes 1.00 of the added species per nm².", "definition": "A binding energy is the energy that takes one electron out of that atom's core shell, with the other electrons relaxed and the nuclei held, as in the main line of an X-ray photoelectron spectrum (XPS). It counts from the Fermi level. For a shift from a gas, the clean face's work function is added. A shift is this line less the other, so that a positive one is a higher binding energy. Its initial-state part is the change in the depth of the shell's Kohn–Sham level without a hole, and its final-state part is the rest, which is negative where the hole is better screened. Satellites, multiplets and vibrations are left out.", "method": "Plane-wave PAW DFT in VASP 6.6.1, in r²SCAN, RPBE and PBEsol, all on that one structure, with a cutoff of 450 eV, real-space projectors, Gaussian smearing of 0.15 eV, a Γ-centred 3×3 mesh, and the Coulomb kernel cut off across the vacuum. The PAW files are Ru, Al_GW, Zr_sv and Cl_GW. Each energy is the difference of two self-consistent total energies, with and without the hole (ΔSCF). The hole is spherical and has no spin, and the rest of the core is frozen. The runs have no spin. The electron goes to the Fermi level. Our own classical correction, for a charge and its mirror image with the calculated dipole, takes out the repulsion of the hole's periodic images. Charges are Bader's, from critic2, and count the hole's own. They're only a rough guide to a shift, since a hole makes its atom's basin swell, and the border between two atoms of one element moves easily. So a species' gain of Bader electrons overstates what the hole draws from the slab, most of all where its atom is bonded to the surface. A bond here is a distance within about 0.4 Å of the sum of two covalent radii.", "scale": "The calculation gives only differences, so each functional is made to match one measured line of each element, which no shift depends on: Zr 3d5/2 at 178.8 eV from the Fermi level in zirconium (as given by the X-Ray Data Booklet); Cl 2p3/2 at 207.39 eV in HCl gas (as given by Beach, 1985); Ru 3d5/2 at 280 eV from the Fermi level in ruthenium (as given by the X-Ray Data Booklet); Al 2p3/2 at 72.7 eV from the Fermi level in aluminium (as given by Preobrajenski et al., 2021).", "known_errors": "Our lab check was on faces of metals, clean and with atoms or small molecules. r²SCAN missed 19 measured shifts of the substrate's own top atoms by 0.07 eV on average, or 20% of their mean size (RPBE by 0.06 eV and PBEsol by 0.06 eV), and by 0.1 at most, and had the right sign in 15 of the 15 of 0.2 eV or more. It missed 34 binding energies by 0.20 eV on average, or 0.05% (RPBE by 0.26 eV and PBEsol by 0.27 eV), and by 0.7 at most. In a change of those from one species or surface to another it missed by 0.29 eV, or 23% of the changes' mean size. That met our own marks. It had no case like this one, with such a species on this sort of substrate, so these values' errors may be larger. A transition metal's own line in a compound is less sure: r²SCAN missed 6 measured shifts of Ti, Cr, Fe and Co between gases by 0.45 eV on average, or 18% (HSE06 by 0.30 eV). The scale of Zr, Ru and Al is set in a metallic crystal, and carries over to other materials less well. On such scales r²SCAN's binding energies of gases were off from measurements by -0.1 to +0.1 eV for Sn, -1.2 to -0.3 eV for Ti, -1.1 to -0.3 eV for Cr, +0.3 to +0.4 eV for Fe and +0.2 to +0.9 eV for Co (at most 0.3%), and no other element was tested. A distance between such a line and another element's has that error too, and shifts between like compounds should be surer. On the molecules by which we chose the PAW files, r²SCAN's shifts differed on average from those of all-electron PySCF, whose whole core relaxes, by 0.05 eV for Zr (2%; 4 molecules; 0.05 eV in the final-state part alone), 0.09 eV for Cl (3%; 7 molecules; 0.03 eV in the final-state part alone), 0.34 eV for Ru (5%; 3 molecules; 0.07 eV in the final-state part alone) and 0.15 eV for Al (6%; 6 molecules; 0.09 eV in the final-state part alone). In tests on Al, Cu or Ru, a line moved by 0.02 eV on average and 0.07 at most with the holes twice as far apart, at the same coverage (6 holes, in PBEsol); by 0.01 eV on average and 0.02 at most with a finer k-mesh (6 holes, in PBEsol); by 0.04 eV on average and 0.14 at most with a cutoff of 600 eV and exact projectors (6 holes, in r²SCAN). At the top of a tall species the holes' distance moved one by 0.11 eV. No thicker slab of a metal was tested. No shift of a surface species from a free molecule was checked against measurements, and such a one also has the error of the face's vacuum level. The lines are for this coverage, and include the field of the species in the other cells. In three PBEsol tests outside metals, a quarter of the coverage moved a line by 0.14 to 0.37 eV, or 14 to 27% of the species' change to the vacuum level. A line also depends on its structure: bonds 0.02 Å shorter moved one molecule's Hf 4f by 0.22 eV.", "substrate": {"about": "Its own lines are of a hole in a supercell of 128 atoms of the bulk crystal, at the slab's calculated lattice. The scales' crystals have lattices of their own, so even a pure metal's line can differ a little from the one that sets its scale.", "binding_energy_eV": {"Ru 3d5/2": {"r²SCAN": 278.67, "RPBE": 278.71, "PBEsol": 278.68}, "Al 2p3/2": {"r²SCAN": 71.62, "RPBE": 71.71, "PBEsol": 71.67}}, "clean_face's_work_function_eV": {"r²SCAN": 4.75, "RPBE": 4.58, "PBEsol": 4.8}, "work_function_with_the_species_in_r²SCAN_eV": 4.92}, "lines": [{"line": "Zr 3d5/2", "atom": "Zr1", "which_is": "Zr in ZrCl4, bonded to 4 Cl, and to Ru of the surface", "atoms_like_it_with_itself": 1, "bond_lengths_ang": {"Cl": [2.52, 2.52, 2.65, 2.65], "surface Ru": [2.31]}, "height_over_the_clean_face's_outermost_heavy_atom_ang": 2.1, "binding_energy_eV": {"r²SCAN": 180.2, "RPBE": 180.1, "PBEsol": 180.04}, "shifts": [{"from": "free ZrCl4's Zr bonded to 4 Cl", "eV": {"r²SCAN": -4.4, "RPBE": -4.32, "PBEsol": -4.12}, "initial-state_part_in_r²SCAN_eV": -1.28, "final-state_part_in_r²SCAN_eV": -3.12}], "in_r²SCAN": {"bader_charge_without_and_with_the_hole_e": [1.9, 1.61], "species'_gain_of_bader_electrons_with_the_hole": 1.12, "correction_for_the_hole's_images_already_included_eV": 0.0}}, {"line": "Cl 2p3/2", "atom": "Cl2", "which_is": "Cl in ZrCl4, bonded to Zr, and to Ru of the surface", "atoms_like_it_with_itself": 4, "bond_lengths_ang": {"Zr": [2.52], "surface Ru": [2.52]}, "height_over_the_clean_face's_outermost_heavy_atom_ang": 2.6, "binding_energy_eV": {"r²SCAN": 198.5, "RPBE": 198.55, "PBEsol": 198.6}, "shifts": [{"from": "free ZrCl4's Cl bonded to Zr", "eV": {"r²SCAN": -2.75, "RPBE": -2.76, "PBEsol": -2.61}, "initial-state_part_in_r²SCAN_eV": -0.32, "final-state_part_in_r²SCAN_eV": -2.43}], "in_r²SCAN": {"bader_charge_without_and_with_the_hole_e": [-0.62, -0.04], "species'_gain_of_bader_electrons_with_the_hole": 0.59, "range_of_the_like_atoms'_initial-state_shifts_from_this_one_eV": [0.0, 0.16], "correction_for_the_hole's_images_already_included_eV": -0.02}}, {"line": "Ru 3d5/2", "atom": "Ru3", "which_is": "surface Ru bonded to 6 Al and 4 Ru, and to Zr of the species", "atoms_like_it_with_itself": 1, "bond_lengths_ang": {"Al": [2.51, 2.51, 2.62, 2.62, 2.62, 2.62], "Ru": [2.81, 2.81, 2.95, 2.95], "species Zr": [2.31]}, "height_over_the_clean_face's_outermost_heavy_atom_ang": -0.2, "binding_energy_eV": {"r²SCAN": 278.93, "RPBE": 278.97, "PBEsol": 278.93}, "shifts": [{"from": "the substrate's own line", "eV": {"r²SCAN": 0.27, "RPBE": 0.27, "PBEsol": 0.24}, "initial-state_part_in_r²SCAN_eV": 0.05, "final-state_part_in_r²SCAN_eV": 0.22}], "in_r²SCAN": {"bader_charge_without_and_with_the_hole_e": [-2.06, -1.97], "correction_for_the_hole's_images_already_included_eV": 0.0}}, {"line": "Ru 3d5/2", "atom": "Ru4", "which_is": "surface Ru bonded to 6 Al and 4 Ru, and to Cl of the species", "atoms_like_it_with_itself": 4, "bond_lengths_ang": {"Al": [2.57, 2.57, 2.6, 2.6, 2.6, 2.61], "Ru": [2.97, 2.98, 2.98, 3.01], "species Cl": [2.79]}, "height_over_the_clean_face's_outermost_heavy_atom_ang": 0.1, "binding_energy_eV": {"r²SCAN": 278.59, "RPBE": 278.63, "PBEsol": 278.63}, "shifts": [{"from": "the substrate's own line", "eV": {"r²SCAN": -0.07, "RPBE": -0.08, "PBEsol": -0.05}, "initial-state_part_in_r²SCAN_eV": 0.06, "final-state_part_in_r²SCAN_eV": -0.13}], "in_r²SCAN": {"bader_charge_without_and_with_the_hole_e": [-1.52, -1.39], "range_of_the_like_atoms'_initial-state_shifts_from_this_one_eV": [0.0, 0.14], "correction_for_the_hole's_images_already_included_eV": 0.0}}], "agreement_of_the_functionals": {"shifts_whose_sign_they_agree_on": 3, "shifts_whose_sign_they_disagree_on": 0, "other_shifts_within_0.1_eV_of_zero_in_one_or_more": 1, "their_mean_span": "0.12 eV, or 7% of the shifts' mean size"}, "clean_face's_top_atoms'_binding_energies_in_r²SCAN_eV": ["Ru bonded to 6 Al and 4 Ru, 0.0 Å deep: 278.53", "Ru bonded to 8 Al and 6 Ru, 2.1 Å deep: 278.81"], "structure": {"about": "In Å, with z along the outward normal. The atoms with lines are numbered, and the rest of the species and the slab's nearest atoms follow.", "cell_ang": [[11.907, 0.0, 0.0], [-5.954, 8.42, 0.0], [0.0, 0.0, 19.0]], "atoms": ["Zr1 0.00 0.00 0.00", "Cl2 -2.47 0.06 0.53", "Ru3 0.01 0.00 -2.31", "Ru4 0.00 4.24 -2.03", "Cl -0.08 -2.63 0.25", "Cl 0.07 2.63 0.25", "Cl 2.47 -0.06 0.53", "Al 1.60 0.00 -4.25", "Al -1.59 0.00 -4.25", "Ru -2.92 0.00 -1.95", "Ru 2.93 0.00 -1.95", "Al -1.49 6.34 -2.09", "Al 1.50 6.34 -2.09", "Al -1.47 4.22 -4.18", "Al 1.52 2.13 -2.13", "Al -1.51 2.13 -2.15", "Al 1.48 4.22 -4.18", "Al -1.50 -2.13 -2.13", "Al 1.52 -2.13 -2.15", "Ru 0.01 -4.24 -2.03", "Ru 0.00 -2.11 -4.16", "Ru 0.01 2.12 -4.16", "Ru -2.97 4.21 -2.12", "Ru 0.00 6.32 -4.18", "Ru 2.98 4.21 -2.12"]}, "run_times": ["the ground state of a slab in VASP, in PBEsol and then RPBE and then r²SCAN (69 atoms): 1,725 s on 16 vCPUs (AMD EPYC).", "a core hole of a slab in VASP, in PBEsol and then RPBE and then r²SCAN, 4 runs (69 atoms): 739 to 1,253 s each on 16 vCPUs (AMD EPYC)."]}